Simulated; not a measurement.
{"formula": "AuAt", "space_group": "C2/m", "property": "relaxed structure and formation energy", "method": {"name": "r²SCAN+rVV10", "program": "our DFT code", "known_error": "On layered crystals in our tests, it missed measured formation enthalpies by 0.08 eV per atom and volumes by 1.9% on average."}, "notes": ["A learned potential took the relaxation's first steps, and DFT finished it. No distortion of lower symmetry was looked for, except any that an order of spins or orbitals brings, so the crystal may be unstable against one.", "The values with spin–orbit coupling rest on a further run, with no atom moved. All the others leave it out. In our tests on six compounds, our DFT code and VASP differed by 0.01 eV per atom on average in the coupling's effect on the formation energy.", "The hull is built from a list of measured and predicted phases of these elements, in the same method. Most of those were relaxed by a learned potential and then loosely by DFT, which in a few left the potential's cell as it was.", "A label such as Au1 counts that element's sites, in the structure's order.", "Nearly all the compounds of At from which the hull is built are copies of like elements' compounds, so a missing competing phase is likelier than usual.", "Spin–orbit coupling, left out unless a result names it, is strong in At. In our r²SCAN tests it raised four astatides' formation energies by 0.2 eV per At atom, lowered KAtF₄'s by as much, and narrowed the astatides' gaps by up to 0.9 eV.", "Astatine has no stable isotope, so this crystal is radioactive."], "caution": "Some of these results are doubtful; see the notes after them.", "values": {"formation_energy_eV_per_atom": 0.103, "energy_above_hull_meV_per_atom": 103, "band_gap_eV": 0.62, "gap_is_direct": false, "least_direct_gap_eV": 0.98, "density_g_per_cm3": 9.36, "volume_Å3_per_atom": 36.08, "magnetic_order": "none", "formation_energy_with_spin_orbit_eV_per_atom": 0.181, "band_gap_with_spin_orbit_eV": 0.55, "least_direct_gap_with_spin_orbit_eV": 0.95, "dimensions_of_bonding": 2, "is_polar": false, "nearest_neighbours_Å": {"Au–At": 2.72}, "neighbours": {"Au1": "2 At at 2.72 Å and 2 Au at 2.80 Å [4 more At at 3.91 Å]", "Au2": "2 At at 2.72 Å and 2 Au at 2.80 Å [4 more At at 3.90 Å]", "At": "2 Au at 2.72 Å (89° apart)"}, "lowest_mixture_of_other_formulas": [{"formula": "At", "share_of_atoms": 0.5}, {"formula": "Au", "share_of_atoms": 0.5}], "energy_above_that_mixture_meV_per_atom": 103}, "structure": {"cell": {"a": 7.601, "b": 5.6, "c": 6.868, "beta": 99.1}, "sites": [["Au", "2a", 0, 0, 0], ["Au", "2b", 0, 0.5, 0], ["At", "4i", 0.2087, 0, 0.7129]], "relaxed_in": "r²SCAN+rVV10", "before_relaxation": {"source": "a guess, made by putting other elements into another crystal's structure, with its cell estimated from like compounds, by learned potentials and a fit to DFT's volumes", "space_group": "C2/m", "cell": {"a": 7.881, "b": 5.604, "c": 7.078, "beta": 99.41}, "sites": [["Au", "2a", 0, 0, 0], ["Au", "2b", 0, 0.5, 0], ["At", "4i", 0.2094, 0, 0.7265]]}}, "notes_on_the_results": {"notes": ["With a gap as narrow as this crystal's, r²SCAN+rVV10 can put the wrong valley lowest, as it does in Ge.", "The strongest bonds, judged by their lengths, form layers, and the shortest contact between those is At–At at 3.96 Å.", "The formation energy is relative to fcc Au and solid At₂ (a calculated form, as the solid has never been made).", "Another structure of this formula, one built by analogy with a form of AuBr, in space group P4_2/ncm, lies 18 meV per atom below the crystal. That structure has a formation energy of 0.085 eV per atom and 33.0 Å³ per atom, and is listed with 8 atoms in its primitive cell. On its own mesh of k-points, that structure's gap is 1.0 eV in r²SCAN+rVV10 (a full calculation, which looks between those k-points, may find it up to 1 eV narrower, or closed).", "The relaxed crystal is itself among the listed phases, one built by analogy with a form of AuI.", "No moments survive from a start with parallel spins.", "The band gap is indirect, from a point near k = (0.74, 0, −0.12) to Γ. The least direct gap lies at Γ. Here k is in the reciprocal axes of the conventional cell.", "Spin–orbit coupling changes the gap by at most a third, and on average narrows the direct gaps by under a third of the least one, so the bands are taken not to be inverted by it.", "At its size, the gap in r²SCAN+rVV10 is typically 20 to 40% too narrow, by our tests, and can be under half the real one."]}, "run_times": {"relaxation_and_ground_state": ["The learned potential PET-MAD, first guess at the structure, which DFT may not use (4 atoms): 10 s on 4 vCPUs (AMD EPYC).", "Our DFT code, r²SCAN+rVV10 single point, 3 runs (4 atoms): from 15 s (360 k-points) to 36 s (64 k-points, spin-polarised) on 4 vCPUs, summing to 69 s.", "Our DFT code, r²SCAN+rVV10 relaxation (4 atoms, 120 k-points, 29 steps): 3.2 min on 4 vCPUs (AMD EPYC).", "Our DFT code, r²SCAN+rVV10 relaxation (4 atoms, 294 k-points, 4 steps): 38 s on 16 vCPUs (Intel Xeon).", "Our DFT code, r²SCAN+rVV10 single point with band energies (4 atoms, 192 k-points, bands at 235 k-points): 14 s on 16 vCPUs (Intel Xeon).", "Our DFT code, r²SCAN+rVV10 single point with band energies, 2 runs (4 atoms, 192 k-points): 10 s (bands at 20 k-points) and 30 s (bands at 55 k-points) on 4 vCPUs.", "Our DFT code, r²SCAN+rVV10+SOC single point with band energies, 2 runs (4 atoms, 96 k-points): 19 s (bands at 11 k-points) and 2.0 min (with a search for the band edges over many further k-points) on 16 vCPUs (Intel Xeon).", "Together these used 72 vCPU-minutes."]}}